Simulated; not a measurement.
{"material": "Nb₃Os on Si(111)", "family": "metallic compounds on silicon and germanium", "design": {"semiconductor": "Si", "face": "(111)", "contact": "Nb3Os"}, "name": "Nb₃Os on Si(111)", "semiconductor": "Si", "semiconductor_face": "(111)", "contact": "Nb3Os", "contact_structure": "relaxed from COD 1523064", "contact_space_group": "Pm-3n", "spin": "none, so any magnetic order is left out", "terminating_element": null, "segregated_element": null, "method": "Periodic cells of alternating semiconductor and contact, each with two interfaces and its own orientation of the contact, which takes the strain. The learned potential PET-MAD chose each cell's endings and arrangement. Our DFT code then relaxed all but the semiconductor's middle in r²SCAN (PAW, 480 eV). A barrier joins r²SCAN's Fermi level to the bulk's HSE06 band edges through the electrostatic potential in that middle, with spin–orbit coupling in the valence edge. It and the interface energy are means of the cell's two interfaces. The interface energy is against the bulk semiconductor and the strained contact, whose strain energy is the learned potential's, at the chemical potentials given, which are in the middle of any range that is left free, and against the pure element for any added atoms. That with no reservoir has each cell at the potentials that favour it least, of those that the two crystals allow. A relaxation has settled once its forces are under 0.12 eV/Å and the next step promises under 0.03 eV, or once they are under 0.35 eV/Å and two steps have gained under 0.03 eV.", "check_against_measurements": {"summary": "This method failed its comparison with measurements on such contacts. Against published barriers of 12 compound contacts on Si and Ge, half of them sputtered nitrides and most with one reading, it was 0.30 eV off (root mean square). The difference between two contacts was 0.36 eV off, which is worse than the 0.26 eV of predicting none, and had the right sign in only 7 of 18 pairs that differ by 0.2 eV or more. Three of the nitrides, including the worst miss, had an amorphous layer at the interface, which the calculation lacks, but it fails without them too. SiGe and interface energies are unchecked. So these values are this method's, and aren't known to be a real contact's.", "properties": {}}, "notes": ["every interface is clean and at 0 K; the search lets the outer 3 to 4 Å of each crystal mix, which for a reactive metal can take up most or all of the contact, as that may be only 11 Å thick", "the search is short and can miss the lowest arrangement, and the barriers have no image lowering or band bending", "the k-mesh is shifted to leave out the zone's centre, so states at a band's very edge aren't sampled; a negative barrier means that the Fermi level lies in the band, and its size is rough", "VASP supplied the band edges' small steps from the k-mesh to the true extrema, and the spin–orbit shift"], "caution": "Some of these results are doubtful; see the notes after them.", "electron_barrier_eV": 0.23, "hole_barrier_eV": 0.89, "hse06_band_gap_eV": 1.12, "interface_energy_J_per_m2": 0.03, "interface_energy_with_no_reservoir_J_per_m2": 0.13, "values_are": "means over the cells", "cells_without_a_result": 0, "barrier_standard_error_eV": 0.16, "barrier_standard_error_is": "from the difference between a cell's two interfaces", "chemical_potentials_against_the_elements_eV": {"Si": 0.0, "Nb": -0.2, "Os": -0.61}, "cells": [{"contact_face": "(111)", "contact_strains_percent": [5.7, 5.7], "area_angstrom2": 51.3, "formula": "Nb27Os10Si64", "electron_barrier_eV": 0.24, "hole_barrier_eV": 0.88, "interface_energy_J_per_m2": 0.01, "rough_electron_barriers_at_the_semiconductors_upper_and_lower_faces_from_the_field_in_its_middle_eV": [0.48, 0.01], "depth_of_the_deepest_atom_whose_bonding_differs_from_the_bulks_angstrom": 3.9, "k_mesh": [4, 4, 1], "largest_force_eV_per_angstrom": 0.066, "relaxation_settled": true, "thickest_mixed_layer_angstrom": 2.2, "contact_atoms": 37, "contact_atoms_over_3.6_angstrom_from_the_semiconductors": 17, "structure_from_the_learned_potential": {"lattice_angstrom": [[7.693, 0.0, 0.0], [-3.846, 6.662, 0.0], [2.003, 1.165, 36.526]], "species": ["Os", "Nb", "Nb", "Nb", "Os", "Nb", "Nb", "Nb", "Os", "Si", "Si", "Si", "Si", "Si", "Si", "Si", "Si", "Nb", "Nb", "Si", "Si", "Si", "Si", "Si", "Si", "Si", "Si", "Si", "Si", "Si", "Si", "Si", "Si", "Si", "Si", "Si", "Si", "Si", "Si", "Si", "Si", "Si", "Si", "Si", "Si", "Si", "Si", "Si", "Si", "Si", "Si", "Si", "Si", "Si", "Si", "Si", "Si", "Si", "Si", "Si", "Si", "Si", "Si", "Si", "Si", "Si", "Si", "Si", "Si", "Si", "Nb", "Si", "Si", "Os", "Si", "Si", "Si", "Os", "Nb", "Nb", "Nb", "Os", "Nb", "Nb", "Nb", "Os", "Nb", "Nb", "Nb", "Os", "Nb", "Nb", "Nb", "Os", "Nb", "Nb", "Nb", "Os", "Nb", "Nb", "Nb"], "cartesian_positions_angstrom": [[0.054, 2.073, -15.202], [-0.77, 4.847, -14.654], [2.916, 1.42, -14.665], [1.928, 6.597, -14.609], [3.899, 4.385, -13.745], [0.869, 0.456, -13.08], [5.782, 2.213, -13.048], [1.107, 3.628, -12.977], [0.126, 6.488, -12.383], [-1.634, 4.8, -12.237], [3.196, 2.14, -12.244], [2.472, 5.855, -12.104], [-0.064, 2.258, -11.131], [5.049, 3.407, -10.629], [2.653, 3.773, -10.631], [0.455, 0.009, -10.505], [2.83, 0.415, -10.382], [0.271, 4.708, -10.132], [5.653, 0.868, -10.109], [-1.897, 3.337, -8.345], [1.957, 3.289, -8.342], [3.835, 0.019, -8.239], [3.839, 6.561, -8.218], [0.055, 4.419, -7.471], [1.879, 1.103, -7.462], [5.804, 1.123, -7.452], [3.85, 4.361, -7.434], [1.923, 1.11, -5.104], [0.0, 4.442, -5.104], [5.77, 1.11, -5.104], [3.846, 4.442, -5.104], [3.846, 2.221, -4.318], [1.923, 5.552, -4.318], [0.0, 2.221, -4.318], [-1.923, 5.552, -4.318], [3.846, 2.221, -1.963], [1.923, 5.552, -1.963], [0.0, 2.221, -1.963], [-1.923, 5.552, -1.963], [-1.923, 3.331, -1.178], [-3.846, 6.662, -1.178], [1.923, 3.331, -1.178], [0.0, 6.662, -1.178], [-1.923, 3.331, 1.178], [-3.846, 6.662, 1.178], [1.923, 3.331, 1.178], [0.0, 6.662, 1.178], [0.0, 4.442, 1.963], [1.923, 1.11, 1.963], [3.846, 4.442, 1.963], [5.77, 1.11, 1.963], [0.0, 4.442, 4.318], [1.923, 1.11, 4.318], [3.846, 4.442, 4.318], [5.77, 1.11, 4.318], [1.923, 5.552, 5.104], [3.846, 2.221, 5.104], [-1.923, 5.552, 5.104], [0.0, 2.221, 5.104], [-1.959, 5.56, 7.44], [-0.021, 2.202, 7.442], [1.939, 5.481, 7.493], [3.808, 2.156, 7.487], [5.724, 3.342, 8.184], [0.005, 6.584, 8.204], [3.825, 6.662, 8.253], [1.906, 3.272, 8.375], [-1.279, 3.531, 10.458], [3.739, 0.146, 10.533], [0.439, 0.361, 10.532], [3.875, 2.867, 10.674], [1.031, 2.666, 10.639], [5.815, 1.028, 11.44], [-1.872, 5.491, 11.693], [3.598, 5.039, 12.517], [2.782, 0.964, 12.603], [-0.269, 3.914, 12.719], [2.056, 3.246, 12.751], [5.106, 2.799, 13.345], [0.06, 0.857, 13.377], [0.999, 6.151, 13.462], [-1.794, 5.444, 14.422], [2.923, 4.897, 15.031], [3.094, 1.695, 15.049], [0.217, 3.112, 15.089], [5.91, 1.007, 15.587], [1.118, 0.39, 16.333], [5.0, 3.831, 16.341], [0.07, 5.479, 16.344], [2.069, 3.234, 17.076], [2.992, 6.07, 17.779], [-0.861, 2.604, 17.785], [4.059, 1.013, 17.785], [-1.782, 5.452, 18.498], [1.14, 4.824, 19.168], [1.145, 1.626, 19.177], [3.902, 3.24, 19.178], [5.92, 1.009, 19.863], [-0.827, 3.85, 20.588], [2.968, 0.397, 20.61], [4.054, 5.434, 20.619]]}, "structure_relaxed_in_r2scan": {"lattice_angstrom": [[7.693, 0.0, 0.0], [-3.846, 6.662, 0.0], [2.064, 0.956, 36.458]], "species": ["Os", "Nb", "Nb", "Nb", "Os", "Nb", "Nb", "Nb", "Os", "Si", "Si", "Si", "Si", "Si", "Si", "Si", "Si", "Nb", "Nb", "Si", "Si", "Si", "Si", "Si", "Si", "Si", "Si", "Si", "Si", "Si", "Si", "Si", "Si", "Si", "Si", "Si", "Si", "Si", "Si", "Si", "Si", "Si", "Si", "Si", "Si", "Si", "Si", "Si", "Si", "Si", "Si", "Si", "Si", "Si", "Si", "Si", "Si", "Si", "Si", "Si", "Si", "Si", "Si", "Si", "Si", "Si", "Si", "Si", "Si", "Si", "Nb", "Si", "Si", "Os", "Si", "Si", "Si", "Os", "Nb", "Nb", "Nb", "Os", "Nb", "Nb", "Nb", "Os", "Nb", "Nb", "Nb", "Os", "Nb", "Nb", "Nb", "Os", "Nb", "Nb", "Nb", "Os", "Nb", "Nb", "Nb"], "cartesian_positions_angstrom": [[-0.042, 2.085, -15.24], [-0.861, 4.854, -14.636], [2.808, 1.433, -14.653], [1.865, 6.636, -14.604], [3.79, 4.327, -13.78], [0.797, 0.394, -13.118], [5.747, 2.253, -13.049], [1.085, 3.642, -13.006], [0.056, 6.501, -12.403], [-1.682, 4.807, -12.182], [3.161, 2.142, -12.221], [2.413, 5.899, -12.122], [-0.072, 2.248, -11.148], [4.957, 3.358, -10.632], [2.583, 3.825, -10.664], [0.473, 0.007, -10.543], [2.83, 0.295, -10.331], [0.196, 4.65, -10.086], [5.643, 0.839, -10.104], [-1.871, 3.293, -8.399], [1.989, 3.289, -8.331], [3.857, -0.029, -8.23], [3.841, 6.563, -8.216], [0.078, 4.358, -7.451], [1.897, 1.093, -7.471], [5.808, 1.099, -7.44], [3.888, 4.36, -7.452], [1.923, 1.11, -5.104], [0.0, 4.442, -5.104], [5.77, 1.11, -5.104], [3.846, 4.442, -5.104], [3.846, 2.221, -4.318], [1.923, 5.552, -4.318], [0.0, 2.221, -4.318], [-1.923, 5.552, -4.318], [3.846, 2.221, -1.963], [1.923, 5.552, -1.963], [0.0, 2.221, -1.963], [-1.923, 5.552, -1.963], [-1.923, 3.331, -1.178], [-3.846, 6.662, -1.178], [1.923, 3.331, -1.178], [0.0, 6.662, -1.178], [-1.923, 3.331, 1.178], [-3.846, 6.662, 1.178], [1.923, 3.331, 1.178], [0.0, 6.662, 1.178], [0.0, 4.442, 1.963], [1.923, 1.11, 1.963], [3.846, 4.442, 1.963], [5.77, 1.11, 1.963], [0.0, 4.442, 4.318], [1.923, 1.11, 4.318], [3.846, 4.442, 4.318], [5.77, 1.11, 4.318], [1.923, 5.552, 5.104], [3.846, 2.221, 5.104], [-1.923, 5.552, 5.104], [0.0, 2.221, 5.104], [-1.956, 5.615, 7.452], [-0.01, 2.203, 7.431], [1.894, 5.524, 7.504], [3.793, 2.252, 7.475], [5.753, 3.374, 8.146], [-0.012, 6.687, 8.267], [3.794, 6.667, 8.265], [1.874, 3.311, 8.38], [-1.254, 3.395, 10.416], [3.838, -0.151, 10.611], [0.504, 0.248, 10.541], [4.056, 2.528, 10.507], [1.103, 2.559, 10.615], [5.862, 0.855, 11.414], [-1.841, 5.328, 11.698], [3.626, 4.791, 12.432], [2.789, 0.844, 12.508], [-0.26, 3.699, 12.689], [2.06, 3.08, 12.771], [5.113, 2.62, 13.338], [0.072, 0.639, 13.324], [0.979, 5.95, 13.394], [-1.821, 5.24, 14.394], [2.92, 4.717, 14.986], [3.104, 1.496, 14.984], [0.175, 2.879, 15.062], [5.888, 0.82, 15.605], [1.108, 0.206, 16.295], [4.965, 3.619, 16.321], [0.059, 5.271, 16.305], [2.053, 3.049, 17.035], [2.993, 5.854, 17.72], [-0.859, 2.446, 17.738], [4.014, 0.813, 17.722], [-1.801, 5.257, 18.435], [1.113, 4.654, 19.115], [1.105, 1.41, 19.116], [3.918, 3.043, 19.107], [5.891, 0.797, 19.779], [-0.867, 3.639, 20.532], [2.963, 0.212, 20.534], [4.042, 5.262, 20.549]]}}, {"contact_face": "(111)", "contact_strains_percent": [5.7, 5.7], "area_angstrom2": 51.3, "formula": "Nb27Os10Si64", "electron_barrier_eV": 0.21, "hole_barrier_eV": 0.91, "interface_energy_J_per_m2": 0.06, "rough_electron_barriers_at_the_semiconductors_upper_and_lower_faces_from_the_field_in_its_middle_eV": [0.42, 0.0], "depth_of_the_deepest_atom_whose_bonding_differs_from_the_bulks_angstrom": 4.0, "k_mesh": [4, 4, 1], "largest_force_eV_per_angstrom": 0.111, "relaxation_settled": true, "thickest_mixed_layer_angstrom": 2.2, "contact_atoms": 37, "contact_atoms_over_3.6_angstrom_from_the_semiconductors": 17, "structure_from_the_learned_potential": {"lattice_angstrom": [[7.693, 0.0, 0.0], [-3.846, 6.662, 0.0], [-3.246, -0.32, 35.925]], "species": ["Os", "Nb", "Nb", "Nb", "Os", "Nb", "Nb", "Nb", "Si", "Os", "Si", "Si", "Si", "Si", "Si", "Si", "Si", "Nb", "Nb", "Si", "Si", "Si", "Si", "Si", "Si", "Si", "Si", "Si", "Si", "Si", "Si", "Si", "Si", "Si", "Si", "Si", "Si", "Si", "Si", "Si", "Si", "Si", "Si", "Si", "Si", "Si", "Si", "Si", "Si", "Si", "Si", "Si", "Si", "Si", "Si", "Si", "Si", "Si", "Si", "Si", "Si", "Si", "Si", "Si", "Si", "Si", "Si", "Nb", "Os", "Si", "Si", "Si", "Si", "Si", "Si", "Si", "Si", "Os", "Nb", "Nb", "Nb", "Os", "Nb", "Nb", "Nb", "Os", "Nb", "Nb", "Nb", "Os", "Nb", "Nb", "Nb", "Os", "Nb", "Nb", "Nb", "Os", "Nb", "Nb", "Nb"], "cartesian_positions_angstrom": [[-2.122, 5.464, -15.173], [0.74, 6.101, -14.583], [4.695, 2.644, -14.557], [-0.253, 0.928, -14.5], [1.708, 3.225, -13.9], [2.51, 0.539, -13.12], [-1.103, 3.973, -13.039], [3.721, 5.21, -12.979], [1.156, 5.093, -12.211], [5.683, 0.968, -12.172], [3.708, 2.651, -12.097], [0.403, 2.041, -12.024], [-1.935, 5.566, -11.096], [4.018, 0.123, -10.682], [3.566, 6.639, -10.679], [5.865, 2.804, -10.67], [2.692, 4.119, -10.544], [1.884, 1.432, -10.027], [0.16, 4.183, -9.99], [5.715, 3.26, -8.343], [-0.014, 6.662, -8.312], [7.614, 0.026, -8.323], [2.003, 3.381, -8.212], [3.912, 4.499, -7.47], [5.732, 1.098, -7.452], [1.878, 1.092, -7.447], [-0.053, 4.412, -7.44], [1.923, 1.11, -5.104], [0.0, 4.442, -5.104], [5.77, 1.11, -5.104], [3.846, 4.442, -5.104], [3.846, 2.221, -4.318], [1.923, 5.552, -4.318], [0.0, 2.221, -4.318], [-1.923, 5.552, -4.318], [3.846, 2.221, -1.963], [1.923, 5.552, -1.963], [0.0, 2.221, -1.963], [-1.923, 5.552, -1.963], [-1.923, 3.331, -1.178], [-3.846, 6.662, -1.178], [1.923, 3.331, -1.178], [0.0, 6.662, -1.178], [-1.923, 3.331, 1.178], [-3.846, 6.662, 1.178], [1.923, 3.331, 1.178], [0.0, 6.662, 1.178], [0.0, 4.442, 1.963], [1.923, 1.11, 1.963], [3.846, 4.442, 1.963], [5.77, 1.11, 1.963], [0.0, 4.442, 4.318], [1.923, 1.11, 4.318], [3.846, 4.442, 4.318], [5.77, 1.11, 4.318], [1.923, 5.552, 5.104], [3.846, 2.221, 5.104], [-1.923, 5.552, 5.104], [0.0, 2.221, 5.104], [-0.088, 2.294, 7.374], [1.773, 5.598, 7.442], [-1.964, 5.632, 7.502], [3.785, 2.205, 7.504], [7.557, 0.006, 8.116], [1.884, 3.376, 8.215], [5.684, 3.342, 8.375], [3.911, 0.086, 8.618], [-0.099, 2.104, 9.902], [-1.283, 5.172, 9.931], [4.11, 5.982, 10.383], [5.004, 1.61, 10.458], [1.637, 3.775, 10.541], [2.13, 0.809, 10.872], [0.432, 5.861, 11.424], [-0.789, 3.696, 11.805], [4.266, 3.342, 12.008], [6.836, 0.955, 12.07], [2.658, 5.122, 12.12], [1.297, 2.295, 12.914], [-2.206, 5.73, 12.914], [4.193, 1.007, 13.081], [-1.579, 2.896, 13.846], [0.467, 5.168, 14.281], [3.207, 3.554, 14.466], [7.221, 0.08, 14.476], [2.337, 0.701, 15.07], [0.378, 2.923, 15.783], [5.248, 1.263, 15.872], [-2.405, 4.548, 15.795], [2.324, 5.143, 16.471], [0.508, 0.699, 17.223], [3.242, 2.291, 17.215], [-0.552, 5.751, 17.184], [-1.504, 2.92, 17.916], [4.18, 5.138, 18.613], [1.424, 3.542, 18.621], [5.244, 0.059, 18.636], [2.348, 0.696, 19.347], [4.313, 2.926, 20.041], [-0.558, 4.538, 20.028], [-0.589, 1.31, 20.006]]}, "structure_relaxed_in_r2scan": {"lattice_angstrom": [[7.693, 0.0, 0.0], [-3.846, 6.662, 0.0], [-3.219, -0.306, 35.918]], "species": ["Os", "Nb", "Nb", "Nb", "Os", "Nb", "Nb", "Nb", "Si", "Os", "Si", "Si", "Si", "Si", "Si", "Si", "Si", "Nb", "Nb", "Si", "Si", "Si", "Si", "Si", "Si", "Si", "Si", "Si", "Si", "Si", "Si", "Si", "Si", "Si", "Si", "Si", "Si", "Si", "Si", "Si", "Si", "Si", "Si", "Si", "Si", "Si", "Si", "Si", "Si", "Si", "Si", "Si", "Si", "Si", "Si", "Si", "Si", "Si", "Si", "Si", "Si", "Si", "Si", "Si", "Si", "Si", "Si", "Nb", "Os", "Si", "Si", "Si", "Si", "Si", "Si", "Si", "Si", "Os", "Nb", "Nb", "Nb", "Os", "Nb", "Nb", "Nb", "Os", "Nb", "Nb", "Nb", "Os", "Nb", "Nb", "Nb", "Os", "Nb", "Nb", "Nb", "Os", "Nb", "Nb", "Nb"], "cartesian_positions_angstrom": [[-2.146, 5.46, -15.192], [0.731, 6.09, -14.609], [4.67, 2.67, -14.576], [-0.274, 0.926, -14.504], [1.709, 3.258, -13.923], [2.558, 0.548, -13.159], [-1.165, 3.937, -13.004], [3.675, 5.22, -13.004], [1.068, 5.138, -12.239], [5.675, 0.963, -12.209], [3.721, 2.695, -12.091], [0.451, 2.012, -12.084], [-1.905, 5.601, -11.149], [4.03, 0.184, -10.671], [3.548, 6.65, -10.694], [5.911, 2.792, -10.688], [2.638, 4.198, -10.606], [1.88, 1.445, -10.055], [0.167, 4.247, -10.009], [5.736, 3.249, -8.348], [0.015, 6.65, -8.302], [7.659, 0.024, -8.326], [2.0, 3.373, -8.225], [3.917, 4.484, -7.468], [5.761, 1.086, -7.457], [1.918, 1.091, -7.44], [-0.047, 4.406, -7.435], [1.923, 1.11, -5.104], [0.0, 4.442, -5.104], [5.77, 1.11, -5.104], [3.846, 4.442, -5.104], [3.846, 2.221, -4.318], [1.923, 5.552, -4.318], [0.0, 2.221, -4.318], [-1.923, 5.552, -4.318], [3.846, 2.221, -1.963], [1.923, 5.552, -1.963], [0.0, 2.221, -1.963], [-1.923, 5.552, -1.963], [-1.923, 3.331, -1.178], [-3.846, 6.662, -1.178], [1.923, 3.331, -1.178], [0.0, 6.662, -1.178], [-1.923, 3.331, 1.178], [-3.846, 6.662, 1.178], [1.923, 3.331, 1.178], [0.0, 6.662, 1.178], [0.0, 4.442, 1.963], [1.923, 1.11, 1.963], [3.846, 4.442, 1.963], [5.77, 1.11, 1.963], [0.0, 4.442, 4.318], [1.923, 1.11, 4.318], [3.846, 4.442, 4.318], [5.77, 1.11, 4.318], [1.923, 5.552, 5.104], [3.846, 2.221, 5.104], [-1.923, 5.552, 5.104], [0.0, 2.221, 5.104], [-0.123, 2.313, 7.366], [1.77, 5.616, 7.452], [-1.942, 5.63, 7.501], [3.775, 2.227, 7.499], [7.589, -0.002, 8.102], [1.854, 3.376, 8.211], [5.683, 3.367, 8.364], [3.912, 0.123, 8.639], [-0.13, 2.075, 9.905], [-1.257, 5.186, 9.923], [4.104, 5.956, 10.369], [5.04, 1.603, 10.488], [1.603, 3.748, 10.546], [2.121, 0.751, 10.915], [0.428, 5.829, 11.44], [-0.918, 3.629, 11.722], [4.259, 3.308, 12.04], [6.882, 0.894, 12.054], [2.649, 5.068, 12.149], [1.283, 2.278, 12.884], [-2.255, 5.693, 12.934], [4.221, 0.971, 13.094], [-1.532, 2.921, 13.873], [0.492, 5.182, 14.315], [3.232, 3.522, 14.477], [7.208, 0.085, 14.472], [2.353, 0.706, 15.089], [0.411, 2.93, 15.774], [5.248, 1.271, 15.866], [-2.423, 4.562, 15.822], [2.334, 5.137, 16.485], [0.486, 0.716, 17.214], [3.278, 2.339, 17.22], [-0.532, 5.726, 17.188], [-1.497, 2.931, 17.908], [4.204, 5.149, 18.595], [1.411, 3.522, 18.604], [5.236, 0.109, 18.616], [2.353, 0.713, 19.293], [4.304, 2.924, 20.028], [-0.55, 4.568, 19.997], [-0.582, 1.318, 19.99]]}}], "notes_on_the_results": {"notes": ["at electron barriers under 0.11 eV the Fermi level is inside r²SCAN's own conduction band, whose electrons may hold the barrier up", "in all of its cells the two crystals have mixed, so the interface isn't abrupt: the barrier there is that of the mixed layer found, and not of the contact's own crystal and face, and the interface energy includes the heat of that reaction, as far as this thin cell and short search let it go", "the search could add or remove atoms at the chemical potentials given, as if from a reservoir, and the interface energy includes what that gained; had the two crystals been their only source, with pure elements left over, the same cells would give 0.13 J/m², or less if those elements reacted in turn"]}, "run_times": ["structure search with the learned potential PET-MAD, 2 runs (101 atoms): 527 to 749 s each on 16 vCPUs (AMD EPYC).", "r²SCAN relaxation in our DFT code, 2 runs (101 atoms): 64 to 181 s each on 16 vCPUs (AMD EPYC, Intel Xeon).", "r²SCAN single point in our DFT code (101 atoms): 291 s on 16 vCPUs (AMD EPYC).", "r²SCAN single point in our DFT code (101 atoms): 61 s on 16 vCPUs (AMD EPYC)."]}